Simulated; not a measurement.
{"material": "amorphous B₀.₆Ge₀.₄O₁.₇ on GaN", "family": "amorphous insulators on GaN and silicon carbide", "design": {"channel": "GaN", "host": "B", "guest": "Ge", "share": 0.4, "nitrogen": 0}, "what": "one periodic stack of amorphous B₀.₆Ge₀.₄O₁.₇ and GaN(0001), with two interfaces", "formula": "Ga120B28Ge19H18N120O89", "method": "Quenched from the melt with the learned potential PET-MAD, and partly relaxed in r²SCAN with the channel's inner planes held. The barriers use this stack's line-up, HSE06 edges for the channel, and dielectric-dependent PBE0 edges for the vibrating glass. The channel is two mirrored halves, whose backs are capped with hydrogen and face each other across a gap.", "check_against_measurements": {"summary": "Barriers for holes were compared with 18 photoemission values from three groups, mostly of simple oxides on GaN. A change of insulator within one group's values was 0.63 eV off, against 1.03 eV for predicting no change, but among the metal oxides alone it was hardly better than predicting no change. Barriers for electrons failed the same check (1.6 eV off, no better than no change), and oxynitrides, the interface's own dipole and the other properties are unchecked.", "properties": {"barrier for holes": {"bar": "missed, with an error in a change of 0.63 eV, where 0.5 was allowed and predicting no change gives 1.03", "least_change_taken_as_resolved": "0.65 eV"}}, "failed": {"barrier for electrons": "an error in a change of 1.63 eV, against a bar of 0.50 and 1.60 for predicting no change"}}, "known_limit": "Against 12 measured cases on GaN and SiC, ten of this method's conduction edges were within about 0.8 eV, as often high as low. MgO's was about 3 eV too low, and that of an oxide of Al and Ti 1.5 eV too high. So a change in the barrier for electrons between insulators was no better than predicting none.", "caveats": ["By our own rule, a cell is partly crystallised if its cations' strongest Bragg peak is over half a perfect crystal's. Glassy ones have 0.15 to 0.4 of it, and some lie between.", "The hybrid's gaps of these glasses can miss those of real films by about 2 eV either way. Silica's is 9.9 eV against a measured 8.9 (Afanas'ev and Stesmans, 2000), and MgO's barriers on GaN are 2.3 eV for holes and 0.1 for electrons, against a measured 1.2 and 2.8 (Supardan and colleagues, 2019)."], "quench_ps": 13.8, "partly_crystallised": false, "strongest_bragg_peak_of_the_cations": 0.185, "barriers_ev": {"electrons": 2.976, "holes": 2.411}, "r2scan_gap_at_one_k_point_ev": 2.33, "largest_force_left_ev_angstrom": 0.082, "structure_from_learned_potential": {"lattice_angstrom": [[9.567, 5.524, 0.0], [-9.567, 5.524, 0.0], [0.0, 0.0, 49.067]], "sites_fractional": [["Ga", 0.003, 0.5078, 0.5717], ["Ga", 0.1731, 0.8344, 0.5706], ["Ga", 0.002, 0.9993, 0.5684], ["Ga", 0.1661, 0.331, 0.5721], ["Ga", 0.3393, 0.6679, 0.5729], ["Ga", 0.3295, 0.1658, 0.5715], ["Ga", 0.5053, 0.5067, 0.5746], ["Ga", 0.6701, 0.8299, 0.5692], ["Ga", 0.4983, 0.0015, 0.5717], ["Ga", 0.667, 0.335, 0.571], ["Ga", 0.8287, 0.6594, 0.571], ["Ga", 0.8316, 0.1641, 0.5726], ["N", 0.174, 0.6686, 0.5584], ["N", 0.3328, 0.0022, 0.5575], ["N", 0.1651, 0.1667, 0.5565], ["N", 0.3346, 0.4988, 0.5603], ["N", 0.5045, 0.8361, 0.5592], ["N", 0.4973, 0.3351, 0.5602], ["N", 0.6676, 0.664, 0.5569], ["N", 0.8353, 0.0007, 0.5576], ["N", 0.6667, 0.1669, 0.5593], ["N", 0.8352, 0.4995, 0.5574], ["N", 0.0002, 0.8285, 0.5601], ["N", 0.999, 0.3356, 0.5607], ["Ga", 0.1679, 0.6665, 0.5189], ["Ga", 0.3334, 0.0008, 0.5185], ["Ga", 0.1672, 0.1674, 0.5179], ["Ga", 0.3341, 0.4998, 0.5199], ["Ga", 0.5001, 0.8337, 0.5191], ["Ga", 0.4993, 0.3342, 0.5197], ["Ga", 0.6663, 0.6654, 0.5182], ["Ga", 0.8334, 0.0005, 0.5183], ["Ga", 0.6667, 0.1667, 0.5193], ["Ga", 0.8337, 0.4999, 0.5184], ["Ga", 0.9998, 0.8319, 0.519], ["Ga", 0.9999, 0.3336, 0.5198], ["N", 0.0, 0.5, 0.5059], ["N", 0.1667, 0.8333, 0.5059], ["N", 0.0, 0.0, 0.5059], ["N", 0.1667, 0.3333, 0.5059], ["N", 0.3333, 0.6667, 0.5059], ["N", 0.3333, 0.1667, 0.5059], ["N", 0.5, 0.5, 0.5059], ["N", 0.6667, 0.8333, 0.5059], ["N", 0.5, 0.0, 0.5059], ["N", 0.6667, 0.3333, 0.5059], ["N", 0.8333, 0.6667, 0.5059], ["N", 0.8333, 0.1667, 0.5059], ["Ga", 0.0, 0.5, 0.466], ["Ga", 0.1667, 0.8333, 0.466], ["Ga", 0.0, 0.0, 0.466], ["Ga", 0.1667, 0.3333, 0.466], ["Ga", 0.3333, 0.6667, 0.466], ["Ga", 0.3333, 0.1667, 0.466], ["Ga", 0.5, 0.5, 0.466], ["Ga", 0.6667, 0.8333, 0.466], ["Ga", 0.5, 0.0, 0.466], ["Ga", 0.6667, 0.3333, 0.466], ["Ga", 0.8333, 0.6667, 0.466], ["Ga", 0.8333, 0.1667, 0.466], ["N", 0.1667, 0.6667, 0.4529], ["N", 0.3333, 1.0, 0.4529], ["N", 0.1667, 0.1667, 0.4529], ["N", 0.3333, 0.5, 0.4529], ["N", 0.5, 0.8333, 0.4529], ["N", 0.5, 0.3333, 0.4529], ["N", 0.6667, 0.6667, 0.4529], ["N", 0.8333, 1.0, 0.4529], ["N", 0.6667, 0.1667, 0.4529], ["N", 0.8333, 0.5, 0.4529], ["N", 0.0, 0.8333, 0.4529], ["N", 1.0, 0.3333, 0.4529], ["Ga", 0.1667, 0.6667, 0.413], ["Ga", 0.3333, 1.0, 0.413], ["Ga", 0.1667, 0.1667, 0.413], ["Ga", 0.3333, 0.5, 0.413], ["Ga", 0.5, 0.8333, 0.413], ["Ga", 0.5, 0.3333, 0.413], ["Ga", 0.6667, 0.6667, 0.413], ["Ga", 0.8333, 1.0, 0.413], ["Ga", 0.6667, 0.1667, 0.413], ["Ga", 0.8333, 0.5, 0.413], ["Ga", 0.0, 0.8333, 0.413], ["Ga", 1.0, 0.3333, 0.413], ["N", 0.0, 0.5, 0.4], ["N", 0.1667, 0.8333, 0.4], ["N", 0.0, 0.0, 0.4], ["N", 0.1667, 0.3333, 0.4], ["N", 0.3333, 0.6667, 0.4], ["N", 0.3333, 0.1667, 0.4], ["N", 0.5, 0.5, 0.4], ["N", 0.6667, 0.8333, 0.4], ["N", 0.5, 0.0, 0.4], ["N", 0.6667, 0.3333, 0.4], ["N", 0.8333, 0.6667, 0.4], ["N", 0.8333, 0.1667, 0.4], ["Ga", 0.0, 0.5, 0.3601], ["Ga", 0.1667, 0.8333, 0.3601], ["Ga", 0.0, 0.0, 0.3601], ["Ga", 0.1667, 0.3333, 0.3601], ["Ga", 0.3333, 0.6667, 0.3601], ["Ga", 0.3333, 0.1667, 0.3601], ["Ga", 0.5, 0.5, 0.3601], ["Ga", 0.6667, 0.8333, 0.3601], ["Ga", 0.5, 0.0, 0.3601], ["Ga", 0.6667, 0.3333, 0.3601], ["Ga", 0.8333, 0.6667, 0.3601], ["Ga", 0.8333, 0.1667, 0.3601], ["N", 0.1667, 0.6667, 0.3471], ["N", 0.3333, 1.0, 0.3471], ["N", 0.1667, 0.1667, 0.3471], ["N", 0.3333, 0.5, 0.3471], ["N", 0.5, 0.8333, 0.3471], ["N", 0.5, 0.3333, 0.3471], ["N", 0.6667, 0.6667, 0.3471], ["N", 0.8333, 1.0, 0.3471], ["N", 0.6667, 0.1667, 0.3471], ["N", 0.8333, 0.5, 0.3471], ["N", 0.0, 0.8333, 0.3471], ["N", 1.0, 0.3333, 0.3471], ["H", 0.3333, 1.0, 0.3263], ["H", 0.1667, 0.1667, 0.3263], ["H", 0.3333, 0.5, 0.3263], ["H", 0.5, 0.8333, 0.3263], ["H", 0.6667, 0.6667, 0.3263], ["H", 0.6667, 0.1667, 0.3263], ["H", 0.8333, 0.5, 0.3263], ["H", 0.0, 0.8333, 0.3263], ["H", 1.0, 0.3333, 0.3263], ["Ga", 0.99, 0.4882, 0.9989], ["Ga", 0.1649, 0.8332, 0.0043], ["Ga", 0.0041, 0.0025, 0.0017], ["Ga", 0.1676, 0.3306, 0.9994], ["Ga", 0.3243, 0.6649, 0.9964], ["Ga", 0.3334, 0.1693, 0.0033], ["Ga", 0.5024, 0.5015, 0.9984], ["Ga", 0.672, 0.8488, 0.0009], ["Ga", 0.5006, 0.0042, 0.9984], ["Ga", 0.6637, 0.3326, 0.0005], ["Ga", 0.8444, 0.6683, 0.9984], ["Ga", 0.8284, 0.16, 0.0009], ["N", 0.1584, 0.6598, 0.0126], ["N", 0.3342, 0.0009, 0.0141], ["N", 0.1686, 0.1683, 0.0154], ["N", 0.3348, 0.5037, 0.0108], ["N", 0.4958, 0.8322, 0.0106], ["N", 0.4994, 0.336, 0.0136], ["N", 0.6733, 0.6746, 0.0095], ["N", 0.839, 0.0005, 0.0151], ["N", 0.6644, 0.1657, 0.0137], ["N", 0.8305, 0.4988, 0.0133], ["N", 0.9989, 0.8347, 0.0143], ["N", 0.9997, 0.3266, 0.013], ["Ga", 0.1654, 0.6642, 0.0526], ["Ga", 0.3344, 0.0006, 0.0536], ["Ga", 0.1666, 0.1672, 0.054], ["Ga", 0.3336, 0.5007, 0.0516], ["Ga", 0.4985, 0.8328, 0.0519], ["Ga", 0.5006, 0.3341, 0.0532], ["Ga", 0.6683, 0.6679, 0.0517], ["Ga", 0.8344, 0.0003, 0.054], ["Ga", 0.6663, 0.1665, 0.053], ["Ga", 0.8335, 0.5, 0.0527], ["Ga", 0.9989, 0.8334, 0.0536], ["Ga", 0.0002, 0.3322, 0.0527], ["N", 0.0, 0.5, 0.066], ["N", 0.1667, 0.8333, 0.066], ["N", 0.0, 0.0, 0.066], ["N", 0.1667, 0.3333, 0.066], ["N", 0.3333, 0.6667, 0.066], ["N", 0.3333, 0.1667, 0.066], ["N", 0.5, 0.5, 0.066], ["N", 0.6667, 0.8333, 0.066], ["N", 0.5, 0.0, 0.066], ["N", 0.6667, 0.3333, 0.066], ["N", 0.8333, 0.6667, 0.066], ["N", 0.8333, 0.1667, 0.066], ["Ga", 0.0, 0.5, 0.1059], ["Ga", 0.1667, 0.8333, 0.1059], ["Ga", 0.0, 0.0, 0.1059], ["Ga", 0.1667, 0.3333, 0.1059], ["Ga", 0.3333, 0.6667, 0.1059], ["Ga", 0.3333, 0.1667, 0.1059], ["Ga", 0.5, 0.5, 0.1059], ["Ga", 0.6667, 0.8333, 0.1059], ["Ga", 0.5, 0.0, 0.1059], ["Ga", 0.6667, 0.3333, 0.1059], ["Ga", 0.8333, 0.6667, 0.1059], ["Ga", 0.8333, 0.1667, 0.1059], ["N", 0.1667, 0.6667, 0.1189], ["N", 0.3333, 1.0, 0.1189], ["N", 0.1667, 0.1667, 0.1189], ["N", 0.3333, 0.5, 0.1189], ["N", 0.5, 0.8333, 0.1189], ["N", 0.5, 0.3333, 0.1189], ["N", 0.6667, 0.6667, 0.1189], ["N", 0.8333, 1.0, 0.1189], ["N", 0.6667, 0.1667, 0.1189], ["N", 0.8333, 0.5, 0.1189], ["N", 0.0, 0.8333, 0.1189], ["N", 1.0, 0.3333, 0.1189], ["Ga", 0.1667, 0.6667, 0.1588], ["Ga", 0.3333, 1.0, 0.1588], ["Ga", 0.1667, 0.1667, 0.1588], ["Ga", 0.3333, 0.5, 0.1588], ["Ga", 0.5, 0.8333, 0.1588], ["Ga", 0.5, 0.3333, 0.1588], ["Ga", 0.6667, 0.6667, 0.1588], ["Ga", 0.8333, 1.0, 0.1588], ["Ga", 0.6667, 0.1667, 0.1588], ["Ga", 0.8333, 0.5, 0.1588], ["Ga", 0.0, 0.8333, 0.1588], ["Ga", 1.0, 0.3333, 0.1588], ["N", 0.0, 0.5, 0.1718], ["N", 0.1667, 0.8333, 0.1718], ["N", 0.0, 0.0, 0.1718], ["N", 0.1667, 0.3333, 0.1718], ["N", 0.3333, 0.6667, 0.1718], ["N", 0.3333, 0.1667, 0.1718], ["N", 0.5, 0.5, 0.1718], ["N", 0.6667, 0.8333, 0.1718], ["N", 0.5, 0.0, 0.1718], ["N", 0.6667, 0.3333, 0.1718], ["N", 0.8333, 0.6667, 0.1718], ["N", 0.8333, 0.1667, 0.1718], ["Ga", 0.0, 0.5, 0.2117], ["Ga", 0.1667, 0.8333, 0.2117], ["Ga", 0.0, 0.0, 0.2117], ["Ga", 0.1667, 0.3333, 0.2117], ["Ga", 0.3333, 0.6667, 0.2117], ["Ga", 0.3333, 0.1667, 0.2117], ["Ga", 0.5, 0.5, 0.2117], ["Ga", 0.6667, 0.8333, 0.2117], ["Ga", 0.5, 0.0, 0.2117], ["Ga", 0.6667, 0.3333, 0.2117], ["Ga", 0.8333, 0.6667, 0.2117], ["Ga", 0.8333, 0.1667, 0.2117], ["N", 0.1667, 0.6667, 0.2248], ["N", 0.3333, 1.0, 0.2248], ["N", 0.1667, 0.1667, 0.2248], ["N", 0.3333, 0.5, 0.2248], ["N", 0.5, 0.8333, 0.2248], ["N", 0.5, 0.3333, 0.2248], ["N", 0.6667, 0.6667, 0.2248], ["N", 0.8333, 1.0, 0.2248], ["N", 0.6667, 0.1667, 0.2248], ["N", 0.8333, 0.5, 0.2248], ["N", 0.0, 0.8333, 0.2248], ["N", 1.0, 0.3333, 0.2248], ["H", 0.3333, 1.0, 0.2456], ["H", 0.1667, 0.1667, 0.2456], ["H", 0.3333, 0.5, 0.2456], ["H", 0.5, 0.8333, 0.2456], ["H", 0.6667, 0.6667, 0.2456], ["H", 0.6667, 0.1667, 0.2456], ["H", 0.8333, 0.5, 0.2456], ["H", 0.0, 0.8333, 0.2456], ["H", 1.0, 0.3333, 0.2456], ["O", 0.7471, 0.6438, 0.7839], ["O", 0.1924, 0.6491, 0.6531], ["O", 0.5882, 0.8715, 0.7194], ["O", 0.4732, 0.7809, 0.6653], ["O", 0.2731, 0.2086, 0.806], ["O", 0.7829, 0.621, 0.6091], ["B", 0.8672, 0.2129, 0.7317], ["O", 0.2174, 0.919, 0.8126], ["O", 0.2816, 0.0658, 0.8718], ["O", 0.5161, 0.6442, 0.9356], ["O", 0.454, 0.9999, 0.9619], ["Ge", 0.3918, 0.9557, 0.8197], ["O", 0.2607, 0.133, 0.607], ["O", 0.0389, 0.2514, 0.8051], ["O", 0.0836, 0.146, 0.8542], ["O", 0.2378, 0.4413, 0.771], ["O", 0.7274, 0.367, 0.7306], ["O", 0.5387, 0.4766, 0.9629], ["O", 0.7628, 0.1774, 0.9323], ["Ge", 0.2437, 0.5426, 0.882], ["O", 0.2843, 0.9664, 0.6944], ["B", 0.7909, 0.8126, 0.6626], ["O", 0.3883, 0.502, 0.8108], ["O", 0.1529, 0.2783, 0.6083], ["O", 0.3554, 0.1636, 0.6673], ["O", 0.8432, 0.6041, 0.7444], ["O", 0.9203, 0.4878, 0.8524], ["O", 0.87, 0.2507, 0.705], ["O", 0.7071, 0.9415, 0.9282], ["Ge", 0.3079, 0.9985, 0.9503], ["B", 0.1529, 0.1569, 0.6099], ["O", 0.0814, 0.7639, 0.7087], ["B", 0.8438, 0.16, 0.8842], ["O", 0.0141, 0.756, 0.6523], ["Ge", 0.3484, 0.6522, 0.6431], ["B", 0.7072, 0.5327, 0.801], ["O", 0.2549, 0.3872, 0.8897], ["B", 0.2995, 0.5215, 0.7938], ["O", 0.731, 0.0281, 0.8825], ["O", 0.1911, 0.2899, 0.9638], ["B", 0.2434, 0.0577, 0.8985], ["B", 0.324, 0.0288, 0.6696], ["O", 0.8964, 0.8334, 0.7552], ["O", 0.9317, 0.4015, 0.6674], ["B", 0.5456, 0.5395, 0.94], ["O", 0.7311, 0.5211, 0.8665], ["Ge", 0.5514, 0.6601, 0.9001], ["O", 0.3946, 0.5851, 0.7084], ["B", 0.2185, 0.6524, 0.9362], ["O", 0.9192, 0.6653, 0.9639], ["Ge", 0.1016, 0.1473, 0.8196], ["O", 0.5495, 0.2518, 0.8912], ["B", 0.374, 0.2452, 0.6899], ["O", 0.2944, 0.7687, 0.7118], ["O", 0.0011, 0.5654, 0.6069], ["O", 0.2088, 0.8413, 0.6091], ["B", 0.2228, 0.8333, 0.7043], ["O", 0.3948, 0.8154, 0.8344], ["O", 0.2275, 0.5821, 0.8473], ["O", 0.6538, 0.3111, 0.9639], ["O", 0.2851, 0.2949, 0.6943], ["O", 0.1847, 0.9568, 0.7647], ["O", 0.8043, 0.1127, 0.6091], ["B", 0.8027, 0.3897, 0.6628], ["O", 0.2762, 0.6426, 0.9124], ["B", 0.8007, 0.5066, 0.7246], ["O", 0.4019, 0.9851, 0.7834], ["Ge", 0.0794, 0.282, 0.7701], ["B", 0.2629, 0.9537, 0.7855], ["O", 0.0016, 0.9828, 0.8049], ["O", 0.5698, 0.0739, 0.7128], ["O", 0.7333, 0.8215, 0.605], ["Ge", 0.4492, 0.191, 0.8612], ["Ge", 0.945, 0.7149, 0.6858], ["O", 0.728, 0.0315, 0.9718], ["B", 0.678, 0.6698, 0.6194], ["O", 0.1696, 0.1172, 0.908], ["O", 0.5024, 0.1094, 0.8377], ["O", 0.8007, 0.5453, 0.8205], ["O", 0.8315, 0.5431, 0.6976], ["B", 0.8289, 0.6939, 0.7613], ["O", 0.3679, 0.6978, 0.6094], ["B", 0.7584, 0.4874, 0.6204], ["Ge", 0.841, 0.9892, 0.621], ["Ge", 0.2792, 0.4448, 0.6877], ["O", 0.949, 0.4069, 0.9647], ["O", 0.1559, 0.851, 0.9655], ["O", 0.6872, 0.3663, 0.6073], ["Ge", 0.0943, 0.6889, 0.6315], ["O", 0.5786, 0.4133, 0.7984], ["O", 0.0969, 0.6645, 0.935], ["B", 0.9431, 0.4032, 0.8696], ["O", 0.8498, 0.802, 0.6865], ["B", 0.8165, 0.5138, 0.8465], ["O", 0.804, 0.4915, 0.6462], ["O", 0.2839, 0.6325, 0.801], ["B", 0.6396, 0.0113, 0.7234], ["O", 0.0138, 0.0268, 0.6085], ["O", 0.9633, 0.3037, 0.7498], ["O", 0.5888, 0.5139, 0.913], ["B", 0.049, 0.7198, 0.9536], ["O", 0.078, 0.1363, 0.755], ["O", 0.2892, 0.1406, 0.9639], ["Ge", 0.6198, 0.2472, 0.7055], ["O", 0.9559, 0.1719, 0.8991], ["O", 0.2793, 0.659, 0.9607], ["O", 0.679, 0.2824, 0.672], ["B", 0.3037, 0.6762, 0.8281], ["B", 0.1611, 0.1563, 0.9616], ["O", 0.8388, 0.2638, 0.8703], ["O", 0.7595, 0.0842, 0.7388], ["O", 0.2846, 0.9863, 0.9157], ["B", 0.3408, 0.9474, 0.6211], ["Ge", 0.4225, 0.3663, 0.8149], ["O", 0.0558, 0.4465, 0.8853], ["Ge", 0.6743, 0.4266, 0.8966], ["O", 0.4474, 0.3391, 0.8493], ["O", 0.708, 0.8071, 0.8916], ["O", 0.4369, 0.629, 0.8749], ["Ge", 0.0376, 0.9763, 0.7701], ["O", 0.8318, 0.9501, 0.6551], ["O", 0.5457, 0.5753, 0.6096], ["O", 0.108, 0.3987, 0.6953], ["O", 0.3226, 0.4895, 0.6533], ["O", 0.7024, 0.6985, 0.6476], ["B", 0.7191, 0.9304, 0.9007], ["B", 0.973, 0.3516, 0.6889], ["Ge", 0.7983, 0.3413, 0.9453], ["O", 0.4769, 0.2741, 0.7083], ["O", 0.3289, 0.9538, 0.6483], ["O", 0.8096, 0.4417, 0.9165], ["Ge", 0.1202, 0.2178, 0.8871], ["B", 0.7321, 0.054, 0.944], ["O", 0.0363, 0.039, 0.9648], ["Ge", 0.4391, 0.758, 0.7008], ["O", 0.4601, 0.0126, 0.6075]]}, "structure_after_r2scan": {"lattice_angstrom": [[9.567, 5.524, 0.0], [-9.567, 5.524, 0.0], [0.0, 0.0, 49.067]], "sites_fractional": [["Ga", 0.0017, 0.5086, 0.5723], ["Ga", 0.1714, 0.8343, 0.571], ["Ga", 0.0012, 0.9995, 0.5687], ["Ga", 0.1652, 0.3316, 0.5721], ["Ga", 0.3381, 0.6682, 0.5732], ["Ga", 0.3292, 0.1662, 0.5715], ["Ga", 0.5041, 0.5076, 0.5746], ["Ga", 0.6696, 0.8306, 0.5693], ["Ga", 0.4962, 0.0011, 0.5724], ["Ga", 0.6665, 0.3354, 0.5712], ["Ga", 0.8273, 0.6594, 0.5714], ["Ga", 0.8304, 0.1644, 0.5727], ["N", 0.1728, 0.669, 0.5587], ["N", 0.3313, 0.0019, 0.5577], ["N", 0.1643, 0.1669, 0.5566], ["N", 0.3336, 0.4996, 0.5603], ["N", 0.5036, 0.8366, 0.5595], ["N", 0.497, 0.3359, 0.5602], ["N", 0.6673, 0.6649, 0.5569], ["N", 0.8352, 0.0014, 0.5576], ["N", 0.665, 0.1664, 0.5595], ["N", 0.8346, 0.5004, 0.5575], ["N", 0.999, 0.8287, 0.5602], ["N", 0.9981, 0.3364, 0.5608], ["Ga", 0.1678, 0.6666, 0.5191], ["Ga", 0.3332, 0.0007, 0.5186], ["Ga", 0.1671, 0.1674, 0.518], ["Ga", 0.334, 0.5001, 0.5199], ["Ga", 0.5, 0.8339, 0.5193], ["Ga", 0.4993, 0.3344, 0.5198], ["Ga", 0.6664, 0.6655, 0.5182], ["Ga", 0.8334, 0.0006, 0.5183], ["Ga", 0.6663, 0.1665, 0.5195], ["Ga", 0.8337, 0.5001, 0.5186], ["Ga", 0.9996, 0.8318, 0.5191], ["Ga", 0.9998, 0.3339, 0.5199], ["N", 0.0, 0.5, 0.5059], ["N", 0.1667, 0.8333, 0.5059], ["N", 0.0, 0.0, 0.5059], ["N", 0.1667, 0.3333, 0.5059], ["N", 0.3333, 0.6667, 0.5059], ["N", 0.3333, 0.1667, 0.5059], ["N", 0.5, 0.5, 0.5059], ["N", 0.6667, 0.8333, 0.5059], ["N", 0.5, 0.0, 0.5059], ["N", 0.6667, 0.3333, 0.5059], ["N", 0.8333, 0.6667, 0.5059], ["N", 0.8333, 0.1667, 0.5059], ["Ga", 0.0, 0.5, 0.466], ["Ga", 0.1667, 0.8333, 0.466], ["Ga", 0.0, 0.0, 0.466], ["Ga", 0.1667, 0.3333, 0.466], ["Ga", 0.3333, 0.6667, 0.466], ["Ga", 0.3333, 0.1667, 0.466], ["Ga", 0.5, 0.5, 0.466], ["Ga", 0.6667, 0.8333, 0.466], ["Ga", 0.5, 0.0, 0.466], ["Ga", 0.6667, 0.3333, 0.466], ["Ga", 0.8333, 0.6667, 0.466], ["Ga", 0.8333, 0.1667, 0.466], ["N", 0.1667, 0.6667, 0.4529], ["N", 0.3333, 1.0, 0.4529], ["N", 0.1667, 0.1667, 0.4529], ["N", 0.3333, 0.5, 0.4529], ["N", 0.5, 0.8333, 0.4529], ["N", 0.5, 0.3333, 0.4529], ["N", 0.6667, 0.6667, 0.4529], ["N", 0.8333, 1.0, 0.4529], ["N", 0.6667, 0.1667, 0.4529], ["N", 0.8333, 0.5, 0.4529], ["N", 0.0, 0.8333, 0.4529], ["N", 1.0, 0.3333, 0.4529], ["Ga", 0.1667, 0.6667, 0.413], ["Ga", 0.3333, 1.0, 0.413], ["Ga", 0.1667, 0.1667, 0.413], ["Ga", 0.3333, 0.5, 0.413], ["Ga", 0.5, 0.8333, 0.413], ["Ga", 0.5, 0.3333, 0.413], ["Ga", 0.6667, 0.6667, 0.413], ["Ga", 0.8333, 1.0, 0.413], ["Ga", 0.6667, 0.1667, 0.413], ["Ga", 0.8333, 0.5, 0.413], ["Ga", 0.0, 0.8333, 0.413], ["Ga", 1.0, 0.3333, 0.413], ["N", 0.0, 0.5, 0.4], ["N", 0.1667, 0.8333, 0.4], ["N", 0.0, 0.0, 0.4], ["N", 0.1667, 0.3333, 0.4], ["N", 0.3333, 0.6667, 0.4], ["N", 0.3333, 0.1667, 0.4], ["N", 0.5, 0.5, 0.4], ["N", 0.6667, 0.8333, 0.4], ["N", 0.5, 0.0, 0.4], ["N", 0.6667, 0.3333, 0.4], ["N", 0.8333, 0.6667, 0.4], ["N", 0.8333, 0.1667, 0.4], ["Ga", 0.0, 0.5, 0.3601], ["Ga", 0.1667, 0.8333, 0.3601], ["Ga", 0.0, 0.0, 0.3601], ["Ga", 0.1667, 0.3333, 0.3601], ["Ga", 0.3333, 0.6667, 0.3601], ["Ga", 0.3333, 0.1667, 0.3601], ["Ga", 0.5, 0.5, 0.3601], ["Ga", 0.6667, 0.8333, 0.3601], ["Ga", 0.5, 0.0, 0.3601], ["Ga", 0.6667, 0.3333, 0.3601], ["Ga", 0.8333, 0.6667, 0.3601], ["Ga", 0.8333, 0.1667, 0.3601], ["N", 0.1667, 0.6667, 0.3471], ["N", 0.3333, 1.0, 0.3471], ["N", 0.1667, 0.1667, 0.3471], ["N", 0.3333, 0.5, 0.3471], ["N", 0.5, 0.8333, 0.3471], ["N", 0.5, 0.3333, 0.3471], ["N", 0.6667, 0.6667, 0.3471], ["N", 0.8333, 1.0, 0.3471], ["N", 0.6667, 0.1667, 0.3471], ["N", 0.8333, 0.5, 0.3471], ["N", 0.0, 0.8333, 0.3471], ["N", 1.0, 0.3333, 0.3471], ["H", 0.3333, 1.0, 0.3263], ["H", 0.1667, 0.1667, 0.3263], ["H", 0.3333, 0.5, 0.3263], ["H", 0.5, 0.8333, 0.3263], ["H", 0.6667, 0.6667, 0.3263], ["H", 0.6667, 0.1667, 0.3263], ["H", 0.8333, 0.5, 0.3263], ["H", 0.0, 0.8333, 0.3263], ["H", 1.0, 0.3333, 0.3263], ["Ga", 0.9878, 0.485, 0.9989], ["Ga", 0.1641, 0.8324, 0.0039], ["Ga", 0.0031, 0.0023, 0.0015], ["Ga", 0.1688, 0.3303, 0.9993], ["Ga", 0.3234, 0.6624, 0.9971], ["Ga", 0.333, 0.168, 0.003], ["Ga", 0.5027, 0.5015, 0.9988], ["Ga", 0.6721, 0.8489, 0.0007], ["Ga", 0.5001, 0.0028, 0.9982], ["Ga", 0.662, 0.3308, 0.0005], ["Ga", 0.8438, 0.6667, 0.9986], ["Ga", 0.8295, 0.1625, 0.9998], ["N", 0.1568, 0.6591, 0.0126], ["N", 0.3335, 0.9999, 0.0139], ["N", 0.1688, 0.1672, 0.0153], ["N", 0.3352, 0.5024, 0.0113], ["N", 0.4954, 0.8311, 0.0107], ["N", 0.4985, 0.3349, 0.0137], ["N", 0.6738, 0.675, 0.0097], ["N", 0.8388, 0.0018, 0.0148], ["N", 0.6644, 0.1645, 0.0135], ["N", 0.8289, 0.4967, 0.0134], ["N", 0.9987, 0.8345, 0.0142], ["N", 0.0016, 0.3264, 0.0132], ["Ga", 0.1649, 0.6641, 0.0526], ["Ga", 0.3343, 0.0006, 0.0535], ["Ga", 0.1666, 0.1671, 0.0539], ["Ga", 0.3334, 0.5001, 0.0518], ["Ga", 0.4986, 0.8329, 0.0519], ["Ga", 0.5003, 0.3338, 0.0532], ["Ga", 0.6685, 0.6681, 0.0517], ["Ga", 0.8345, 0.0008, 0.0537], ["Ga", 0.6664, 0.1663, 0.0528], ["Ga", 0.8331, 0.4996, 0.0528], ["Ga", 0.9989, 0.8335, 0.0535], ["Ga", 0.0004, 0.332, 0.0527], ["N", 0.0, 0.5, 0.066], ["N", 0.1667, 0.8333, 0.066], ["N", 0.0, 0.0, 0.066], ["N", 0.1667, 0.3333, 0.066], ["N", 0.3333, 0.6667, 0.066], ["N", 0.3333, 0.1667, 0.066], ["N", 0.5, 0.5, 0.066], ["N", 0.6667, 0.8333, 0.066], ["N", 0.5, 0.0, 0.066], ["N", 0.6667, 0.3333, 0.066], ["N", 0.8333, 0.6667, 0.066], ["N", 0.8333, 0.1667, 0.066], ["Ga", 0.0, 0.5, 0.1059], ["Ga", 0.1667, 0.8333, 0.1059], ["Ga", 0.0, 0.0, 0.1059], ["Ga", 0.1667, 0.3333, 0.1059], ["Ga", 0.3333, 0.6667, 0.1059], ["Ga", 0.3333, 0.1667, 0.1059], ["Ga", 0.5, 0.5, 0.1059], ["Ga", 0.6667, 0.8333, 0.1059], ["Ga", 0.5, 0.0, 0.1059], ["Ga", 0.6667, 0.3333, 0.1059], ["Ga", 0.8333, 0.6667, 0.1059], ["Ga", 0.8333, 0.1667, 0.1059], ["N", 0.1667, 0.6667, 0.1189], ["N", 0.3333, 1.0, 0.1189], ["N", 0.1667, 0.1667, 0.1189], ["N", 0.3333, 0.5, 0.1189], ["N", 0.5, 0.8333, 0.1189], ["N", 0.5, 0.3333, 0.1189], ["N", 0.6667, 0.6667, 0.1189], ["N", 0.8333, 1.0, 0.1189], ["N", 0.6667, 0.1667, 0.1189], ["N", 0.8333, 0.5, 0.1189], ["N", 0.0, 0.8333, 0.1189], ["N", 1.0, 0.3333, 0.1189], ["Ga", 0.1667, 0.6667, 0.1588], ["Ga", 0.3333, 1.0, 0.1588], ["Ga", 0.1667, 0.1667, 0.1588], ["Ga", 0.3333, 0.5, 0.1588], ["Ga", 0.5, 0.8333, 0.1588], ["Ga", 0.5, 0.3333, 0.1588], ["Ga", 0.6667, 0.6667, 0.1588], ["Ga", 0.8333, 1.0, 0.1588], ["Ga", 0.6667, 0.1667, 0.1588], ["Ga", 0.8333, 0.5, 0.1588], ["Ga", 0.0, 0.8333, 0.1588], ["Ga", 1.0, 0.3333, 0.1588], ["N", 0.0, 0.5, 0.1718], ["N", 0.1667, 0.8333, 0.1718], ["N", 0.0, 0.0, 0.1718], ["N", 0.1667, 0.3333, 0.1718], ["N", 0.3333, 0.6667, 0.1718], ["N", 0.3333, 0.1667, 0.1718], ["N", 0.5, 0.5, 0.1718], ["N", 0.6667, 0.8333, 0.1718], ["N", 0.5, 0.0, 0.1718], ["N", 0.6667, 0.3333, 0.1718], ["N", 0.8333, 0.6667, 0.1718], ["N", 0.8333, 0.1667, 0.1718], ["Ga", 0.0, 0.5, 0.2117], ["Ga", 0.1667, 0.8333, 0.2117], ["Ga", 0.0, 0.0, 0.2117], ["Ga", 0.1667, 0.3333, 0.2117], ["Ga", 0.3333, 0.6667, 0.2117], ["Ga", 0.3333, 0.1667, 0.2117], ["Ga", 0.5, 0.5, 0.2117], ["Ga", 0.6667, 0.8333, 0.2117], ["Ga", 0.5, 0.0, 0.2117], ["Ga", 0.6667, 0.3333, 0.2117], ["Ga", 0.8333, 0.6667, 0.2117], ["Ga", 0.8333, 0.1667, 0.2117], ["N", 0.1667, 0.6667, 0.2248], ["N", 0.3333, 1.0, 0.2248], ["N", 0.1667, 0.1667, 0.2248], ["N", 0.3333, 0.5, 0.2248], ["N", 0.5, 0.8333, 0.2248], ["N", 0.5, 0.3333, 0.2248], ["N", 0.6667, 0.6667, 0.2248], ["N", 0.8333, 1.0, 0.2248], ["N", 0.6667, 0.1667, 0.2248], ["N", 0.8333, 0.5, 0.2248], ["N", 0.0, 0.8333, 0.2248], ["N", 1.0, 0.3333, 0.2248], ["H", 0.3333, 1.0, 0.2456], ["H", 0.1667, 0.1667, 0.2456], ["H", 0.3333, 0.5, 0.2456], ["H", 0.5, 0.8333, 0.2456], ["H", 0.6667, 0.6667, 0.2456], ["H", 0.6667, 0.1667, 0.2456], ["H", 0.8333, 0.5, 0.2456], ["H", 0.0, 0.8333, 0.2456], ["H", 1.0, 0.3333, 0.2456], ["O", 0.7716, 0.6659, 0.7879], ["O", 0.189, 0.6523, 0.6536], ["O", 0.5837, 0.8699, 0.7196], ["O", 0.4682, 0.7851, 0.6655], ["O", 0.2752, 0.2037, 0.8067], ["O", 0.7775, 0.6198, 0.6092], ["B", 0.8631, 0.2098, 0.7319], ["O", 0.2262, 0.9206, 0.8121], ["O", 0.2854, 0.0695, 0.8713], ["O", 0.5172, 0.6476, 0.9364], ["O", 0.4494, 0.9914, 0.9618], ["Ge", 0.3975, 0.9512, 0.8198], ["O", 0.2612, 0.1352, 0.6069], ["O", 0.0348, 0.239, 0.8048], ["O", 0.0723, 0.1263, 0.8537], ["O", 0.2342, 0.4359, 0.7721], ["O", 0.7205, 0.3587, 0.7312], ["O", 0.5386, 0.4779, 0.9634], ["O", 0.7533, 0.1716, 0.931], ["Ge", 0.2362, 0.5346, 0.8823], ["O", 0.2658, 0.9671, 0.6943], ["B", 0.7866, 0.813, 0.6628], ["O", 0.3666, 0.4887, 0.8143], ["O", 0.153, 0.2798, 0.6083], ["O", 0.3458, 0.1679, 0.6679], ["O", 0.8207, 0.5852, 0.748], ["O", 0.9125, 0.4885, 0.855], ["O", 0.8638, 0.2483, 0.7052], ["O", 0.7073, 0.9387, 0.9277], ["Ge", 0.3064, 0.9951, 0.9498], ["B", 0.1535, 0.1588, 0.6101], ["O", 0.0719, 0.7576, 0.7094], ["B", 0.8401, 0.1576, 0.8845], ["O", 0.0027, 0.7494, 0.6534], ["Ge", 0.3446, 0.6551, 0.6434], ["B", 0.7059, 0.5418, 0.8019], ["O", 0.2472, 0.3769, 0.8865], ["B", 0.2877, 0.5132, 0.7956], ["O", 0.7293, 0.0248, 0.8819], ["O", 0.1913, 0.2874, 0.9638], ["B", 0.245, 0.0572, 0.898], ["B", 0.3124, 0.0322, 0.67], ["O", 0.9119, 0.8289, 0.7534], ["O", 0.9206, 0.4031, 0.6681], ["B", 0.5422, 0.5402, 0.9405], ["O", 0.7311, 0.5323, 0.8689], ["Ge", 0.5449, 0.6576, 0.9004], ["O", 0.3836, 0.5887, 0.7085], ["B", 0.2147, 0.6377, 0.9372], ["O", 0.9195, 0.6581, 0.9647], ["Ge", 0.1006, 0.1373, 0.8192], ["O", 0.5509, 0.2523, 0.8911], ["B", 0.367, 0.2476, 0.691], ["O", 0.2927, 0.7794, 0.7122], ["O", 0.9963, 0.566, 0.6074], ["O", 0.201, 0.8423, 0.6098], ["B", 0.2132, 0.8353, 0.7046], ["O", 0.3916, 0.8085, 0.8353], ["O", 0.2165, 0.5795, 0.8485], ["O", 0.6401, 0.3001, 0.9641], ["O", 0.2827, 0.3023, 0.6958], ["O", 0.1987, 0.9604, 0.764], ["O", 0.8044, 0.1135, 0.6091], ["B", 0.7899, 0.3874, 0.6636], ["O", 0.2744, 0.6297, 0.9137], ["B", 0.7883, 0.4998, 0.7264], ["O", 0.412, 0.981, 0.7836], ["Ge", 0.0783, 0.2752, 0.77], ["B", 0.2738, 0.9539, 0.7851], ["O", 0.0069, 0.9739, 0.8038], ["O", 0.5613, 0.0691, 0.7131], ["O", 0.734, 0.8234, 0.6049], ["Ge", 0.4547, 0.1893, 0.8607], ["Ge", 0.9344, 0.7113, 0.687], ["O", 0.7289, 0.0319, 0.971], ["B", 0.6746, 0.6711, 0.6195], ["O", 0.1657, 0.1107, 0.9074], ["O", 0.5078, 0.103, 0.8384], ["O", 0.7791, 0.5246, 0.8223], ["O", 0.8176, 0.5428, 0.6996], ["B", 0.8347, 0.695, 0.763], ["O", 0.3615, 0.6987, 0.6096], ["B", 0.7521, 0.4867, 0.6209], ["Ge", 0.8413, 0.9904, 0.6212], ["Ge", 0.2721, 0.4478, 0.6878], ["O", 0.9285, 0.3843, 0.9665], ["O", 0.1547, 0.8465, 0.9649], ["O", 0.6873, 0.3662, 0.6072], ["Ge", 0.088, 0.689, 0.6323], ["O", 0.5725, 0.4393, 0.7949], ["O", 0.0949, 0.6527, 0.9361], ["B", 0.9372, 0.4032, 0.8716], ["O", 0.8417, 0.8007, 0.687], ["B", 0.8083, 0.5134, 0.8485], ["O", 0.7891, 0.4889, 0.6472], ["O", 0.273, 0.6256, 0.802], ["B", 0.6338, 0.0095, 0.7239], ["O", 0.0137, 0.0282, 0.6087], ["O", 0.9629, 0.298, 0.7498], ["O", 0.5786, 0.5097, 0.9134], ["B", 0.0483, 0.7124, 0.9539], ["O", 0.084, 0.1337, 0.7546], ["O", 0.2884, 0.1369, 0.9636], ["Ge", 0.6098, 0.2423, 0.7064], ["O", 0.9529, 0.1681, 0.8989], ["O", 0.2705, 0.637, 0.9619], ["O", 0.6674, 0.2793, 0.6728], ["B", 0.2952, 0.6705, 0.829], ["B", 0.1604, 0.1539, 0.9613], ["O", 0.8329, 0.2633, 0.8719], ["O", 0.7535, 0.083, 0.7392], ["O", 0.2877, 0.9861, 0.915], ["B", 0.3333, 0.9493, 0.6216], ["Ge", 0.421, 0.3665, 0.8146], ["O", 0.0499, 0.4459, 0.8873], ["Ge", 0.6693, 0.4278, 0.8975], ["O", 0.4648, 0.3405, 0.8476], ["O", 0.7012, 0.8017, 0.8909], ["O", 0.4293, 0.6232, 0.8754], ["Ge", 0.0478, 0.9737, 0.7692], ["O", 0.8311, 0.9513, 0.6553], ["O", 0.5421, 0.5788, 0.6094], ["O", 0.1, 0.399, 0.6947], ["O", 0.3179, 0.4918, 0.6535], ["O", 0.697, 0.7001, 0.6477], ["B", 0.7162, 0.9264, 0.9], ["B", 0.9643, 0.3514, 0.689], ["Ge", 0.7849, 0.3312, 0.9453], ["O", 0.4673, 0.2691, 0.7095], ["O", 0.3199, 0.9587, 0.6487], ["O", 0.8023, 0.4425, 0.9182], ["Ge", 0.1133, 0.2066, 0.8858], ["B", 0.7295, 0.0509, 0.9431], ["O", 0.036, 0.0364, 0.9646], ["Ge", 0.4328, 0.7625, 0.7009], ["O", 0.453, 0.0105, 0.6079]]}, "definitions": "The barrier for holes is the channel's valence edge less the insulator's, and that for electrons is the insulator's conduction edge less the channel's. By our own rule, the glass's valence edge passes over one filled level for every 20 anions, which in oxides usually puts it 0.2 to 0.7 eV under the highest, and with nitrogen can put it further. Its conduction edge passes over up to as many empty levels that are spread over fewer than ten atoms.", "run_times": ["r²SCAN and HSE06 on the channel's crystal (4 atoms): 11 s on 16 vCPUs (Intel Xeon).", "melt, quench and vibrations of the glass with PET-MAD, 6 runs (127 atoms): 1,217 to 2,558 s each on 4 vCPUs (AMD EPYC, Intel Xeon).", "r²SCAN relaxation of the glass in the DFT code, 6 runs (127 atoms): 387 to 857 s each on 16 vCPUs (Intel Xeon).", "levels of the glass in the DFT code, once with HSE06 and twice with dielectric-dependent PBE0, 6 runs (127 atoms): 443 to 646 s each on 16 vCPUs (Intel Xeon).", "melt and quench of the insulator on the channel with PET-MAD, 10 runs (304 atoms): 1,016 to 1,918 s each on 16 vCPUs (AMD EPYC).", "r²SCAN relaxation of the stack in the DFT code, 10 runs (394 atoms): 383 to 2,064 s each on 16 vCPUs (Intel Xeon)."]}